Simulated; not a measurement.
{"formula": "Na2YAcSe4", "space_group": "P2/m", "property": "spin–orbit splittings at the band edges", "method": {"name": "r²SCAN with spin–orbit coupling", "program": "dft", "known_error": "In our tests on 11 semiconductors with no atom heavier than tellurium, r²SCAN's split-off energies were typically 5% under the measured ones (in Carrier and Wei, arXiv:cond-mat/0403409), while its gaps are usually too narrow, and its spin splittings have had only one test against measurement (Sakano et al., arXiv:1205.3005)."}, "notes": ["The bands, and so the gap, were made self-consistent with spin–orbit coupling, with no atom moved.", "The crystal has an inversion, which with time reversal keeps every level twofold, so no band's spins are split.", "Coordinates of k are in the reciprocal axes of the conventional cell.", "The remaining notes are on the crystal's structure and ground state.", "The gap in r²SCAN+rVV10 is typically 20 to 30% too narrow, by our tests.", "With spin–orbit coupling a gap in r²SCAN+rVV10 is usually too narrow, so it needn't be nearer the real one than the gap without."], "structure": {"cell": {"a": 7.32, "b": 4.298, "c": 7.47, "beta": 109.84}, "sites": [["Na", "1a", 0, 0, 0], ["Na", "1f", 0, 0.5, 0.5], ["Y", "1e", 0.5, 0.5, 0], ["Ac", "1g", 0.5, 0, 0.5], ["Se", "2m", 0.2638, 0, 0.7704], ["Se", "2n", 0.2552, 0.5, 0.233]], "relaxed_in": "r²SCAN+rVV10", "starting_structure": "a calculated one from the Alexandria database"}, "values": {"r²SCAN_gap_without_the_coupling_eV": 2.44, "r²SCAN_gap_with_the_coupling_eV": 2.31, "valence_top_at": "Γ", "conduction_bottom_at": "zone-boundary point k = (0.5, 0.5, −0.5)", "valence_spin_splitting_meV": 0, "valence_spin_splitting_coefficient_α_eV_Å": 0, "conduction_spin_splitting_meV": 0, "conduction_spin_splitting_coefficient_α_eV_Å": 0}, "ground_state": {"method": "r²SCAN+rVV10", "program": "dft", "energy_above_hull_meV_per_atom": 24, "magnetic_order": "none"}, "notes_on_the_results": {"notes": ["Without the coupling, neither edge is a threefold level that lies clear of the other bands, so no split-off energy is given."]}, "run_times": {"this_property": ["r²SCAN single point, 2 runs (8 atoms): 16 s (48 k-points) and 37 s (168 k-points) on 4 vCPUs (Intel Xeon).", "r²SCAN single point with band energies, 2 runs (8 atoms, 48 k-points): 22 s (bands at 36 k-points) and 43 s (bands at 109 k-points) on 4 vCPUs (Intel Xeon).", "r²SCAN+SOC single point with band energies (8 atoms, 48 k-points, with a search for the band edges over many further k-points): 4.5 min on 16 vCPUs (Intel Xeon).", "Together these used 79 vCPU-minutes."]}}